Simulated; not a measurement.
{"formula": "KLi6UO6", "space_group": "R-3m", "property": "relaxed structure and formation energy", "method": {"name": "r²SCAN+U (U = 1 eV on uranium)", "program": "dft", "known_error": "On oxides and halides of Ce and uranium in our tests, it missed measured formation enthalpies by 0.04 eV per atom on average."}, "notes": ["A learned potential took the relaxation's first steps, and DFT finished it. No distortion of lower symmetry was looked for, except any that an order of spins or orbitals brings, so the crystal may be unstable against one.", "The values with spin–orbit coupling rest on a further run, with no atom moved and the spins started along c. All the others leave it out.", "The hull is built from a list of measured and predicted phases of these elements, in the same method. Most of those were relaxed by a learned potential and then loosely by DFT, which in a few left the potential's cell as it was.", "The energies of the metals with a U, and of O₂, F₂ and Cl₂, each have a shift that is fitted to measured formation enthalpies.", "The formation energy is relative to bcc K, bcc Li, uranium's fitted energy and O₂'s fitted energy.", "Our list of phases has no other structure of this formula, so none was compared.", "The moments on uranium are the spins alone, without the orbital moment, which opposes the spin and is usually as large or larger. The real moments on uranium, and their order, may be quite different, or they may vanish.", "Uranium has no stable isotope, so this crystal is radioactive.", "The formation energy isn't corrected for spin–orbit coupling.", "In our tests on UO₂, CeO₂ and CeF₃, the gap in r²SCAN+U was about 1 to 3 eV too narrow (against the measured gaps in Chen and Kaltsoyannis, J. Phys. Chem. C 126, 11426, 2022; Lukens et al., Chemical Science, 2023; and Itoh et al., Journal of Luminescence, 2009).", "With spin–orbit coupling a gap in r²SCAN+U is usually too narrow, so it needn't be nearer the real one than the gap without.", "r²SCAN+U can choose the wrong magnetic order, or give one to a crystal that really has none."], "caution": "Some of these results are doubtful; see the notes after them.", "structure": {"cell": {"a": 8.477, "c": 7.391}, "sites": [["K", "3a", 0, 0, 0], ["Li", "18g", 0.3491, 0, 0.5], ["U", "3b", 0, 0, 0.5], ["O", "18h", 0.1267, 0.8733, 0.6515]], "relaxed_in": "r²SCAN+U (U = 1 eV on uranium)", "before_relaxation": {"source": "a calculated one, made by putting other elements into a structure from the Materials Project or the Crystallography Open Database and relaxing it with the learned potential PET-OMat", "space_group": "R-3m", "cell": {"a": 8.562, "c": 7.435}, "sites": [["K", "3a", 0, 0, 0], ["Li", "18g", 0.3485, 0, 0.5], ["U", "3b", 0, 0, 0.5], ["O", "18h", 0.1257, 0.8743, 0.6509]]}}, "values": {"formation_energy_eV_per_atom": -2.504, "energy_above_hull_meV_per_atom": 0, "band_gap_eV": 2.83, "gap_is_direct": false, "least_direct_gap_eV": 2.86, "density_g_per_cm3": 4.49, "volume_Å3_per_atom": 10.95, "magnetic_order": "ferromagnetic", "kind_of_order_is_decided_in_this_method": false, "net_moment_μB_per_formula_unit": 1.0, "band_gap_with_spin_orbit_eV": 2.55, "dimensions_of_bonding": 3, "is_polar": false, "nearest_neighbours_Å": {"Li–O": 1.95, "U–O": 2.17, "K–Li": 3.02}, "neighbours": {"K": "12 Li at 3.02 Å and 12 O (6 at 3.04 and 6 at 3.18 Å) [distorted KO₁₂ icosahedron]", "Li": "4 O (2 at 1.95 and 2 at 1.98 Å), 5 Li (2 at 2.47, 1 at 2.56 and 2 at 2.96 Å), 1 U at 2.96 Å and 2 K at 3.02 Å", "U": "6 O at 2.17 Å [UO₆ octahedron, angles 84 to 96°]", "O": "4 Li (2 at 1.95 and 2 at 1.98 Å), 1 U at 2.17 Å and 2 K at 3.04 and 3.18 Å"}, "shortest_distances_of_other_pairs_Å": {"K–U": 3.7}, "lowest_mixture_of_other_formulas": [{"formula": "Li2O", "space_group": "Fm-3m", "share_of_atoms": 0.643, "formation_energy_eV_per_atom": -2.031, "structure_is_from": "the Materials Project"}, {"formula": "KUO3", "space_group": "Pm-3m", "share_of_atoms": 0.357, "formation_energy_eV_per_atom": -3.177, "structure_is_from": "the Materials Project"}], "energy_above_that_mixture_meV_per_atom": -63}, "notes_on_the_results": {"notes": ["Another state ties with parallel spins, which are shown by convention.", "The lowest orders that were compared lie within 1 meV per magnetic atom of each other, so in this method the crystal would order only below about 10 K, if at all, unless other pairs of spins couple more strongly.", "Through its 4 O, Li shares edges with 3 Li and 1 U, and corners with 6 Li (Li–O–Li 96 to 141°) and 2 U. Through its 6 O, U shares edges with 6 Li, and corners with 12 Li. That count leaves out K.", "The magnetic order is undecided, since the lowest states are too close to rank with confidence.", "The gap depends on the order: in r²SCAN+U and on the same k-points, another state, with opposed spins and no net moment, has a gap that is 0.07 eV wider.", "Occupations of the f shells' natural orbitals, out of 1 for each spin, with U = 1 eV on uranium: U, majority 1.00, 0.24, 0.22 × 2, 0.09, 0.07 × 2 and minority 0.19, 0.17 × 2, 0.09, 0.07 × 2, 0.00. These 5f orbitals are found without spin–orbit coupling, which would mix them, so the real states are combinations of them.", "The electrons with a U may settle in several states, and this is the lowest that a search found in this cell.", "The band gap is indirect, from Γ to the zone-boundary point k = (0.5, 0, 0.5). Both edges of the gap belong to the majority spin. The least direct gap within one spin lies at the zone-boundary point k = (0.5, 0, 0.5). Here k is in the reciprocal axes of the conventional cell."]}, "run_times": {"relaxation_and_ground_state": ["The learned potential PET-OMat, first guess at the structure, which DFT may not use (14 atoms): 8 s on 4 vCPUs (Intel Xeon).", "r²SCAN+U single point, 7 runs: from 8 s (14 atoms, 54 k-points, light settings) to 22 s (14 atoms, 80 k-points, spin-polarised) on 4 vCPUs (Intel Xeon), summing to 2.0 min.", "r²SCAN+U single point, 6 runs (spin-polarised): from 11 s (56 atoms, 16 k-points, light settings) to 44 s (28 atoms, 216 k-points) on 16 vCPUs, summing to 2.2 min.", "r²SCAN+U search for the lowest filling of the orbitals, 2 runs (14 atoms, 3×3×3 k-mesh, spin-polarised, light settings): 12 to 73 s each on 4 vCPUs (Intel Xeon).", "r²SCAN+U relaxation (14 atoms, 80 k-points, spin-polarised, 7 steps): 25 s on 16 vCPUs (Intel Xeon).", "r²SCAN+U single point with band energies, 2 runs (14 atoms, 432 k-points, spin-polarised): 9 s (bands at 63 k-points) and 30 s (bands at 26 k-points) on 16 vCPUs.", "r²SCAN+U single point with band energies (14 atoms, 54 k-points, bands at 12 k-points, spin-polarised): 27 s on 4 vCPUs (Intel Xeon).", "r²SCAN+U+SOC single point with band energies, 2 runs (14 atoms, 54 k-points): 38 s (bands at 12 k-points) and 1.8 min (with a search for the band edges over many further k-points) on 16 vCPUs (Intel Xeon).", "Together these used 1.8 vCPU-hours."]}}